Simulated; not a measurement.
{"formula": "HgGa2S4", "space_group": "I-4", "property": "relaxed structure and ground state", "method": {"name": "SCAN", "program": "VASP 6.6.1", "in_general": "The crystal is relaxed with density functional theory in VASP, a plane-wave PAW code, using SCAN, a meta-GGA functional, with spin. DFT starts from a learned potential's guess (PET-MAD or PET-OMat) where that lies near the starting structure, and from the starting structure too where the guess goes far. A few collinear magnetic orders are tried wherever a moment survives, and the relaxation keeps the starting symmetry unless such an order lowers it. All this is at 0 K, for perfectly ordered crystals, without zero-point energy, spin–orbit coupling, a Hubbard U or long-range dispersion forces. VASP gives the energies, forces and stresses, and our own optimiser moves the atoms and the cell, with the stress corrected for the finite cutoff."}, "values": {"volume_Å3_per_atom": 22.65, "density_g_per_cm3": 4.9, "formation_energy_eV_per_atom": -0.634, "band_gap_eV": 1.98, "least_direct_gap_eV": 1.98, "magnetic_order": "none"}, "structure": {"cell": {"a": 5.554, "c": 10.279}, "sites": [["Hg", "2a", 0, 0, 0], ["Ga", "2b", 0, 0, 0.5], ["Ga", "2c", 0, 0.5, 0.25], ["S", "8g", 0.23, 0.229, 0.6366]], "relaxed_in": "SCAN", "starting_structure": "a measured one from the Crystallography Open Database", "before_relaxation": {"space_group": "I-4", "cell": {"a": 5.511, "c": 10.239}, "sites": [["Hg", "2a", 0, 0, 0], ["Ga", "2b", 0, 0, 0.5], ["Ga", "2c", 0, 0.5, 0.25], ["S", "8g", 0.2282, 0.2325, 0.6374]]}}, "measured": ["Measured at an unlisted temperature: a = 5.511 Å and c = 10.239 Å (Schwer and Krämer, Zeitschrift für Kristallographie 190, 103, 1990; COD 8104319). The relaxed volume is 2.0% larger. In the measured cell, the relaxed fractional coordinates put every atom within 0.03 Å of its measured place."], "notes_on_the_results": {"notes": ["Relaxed HgGa₂S₄: space group I-4, 7 atoms in the primitive cell, 22.65 Å³ per atom, 4.90 g/cm³", "Neighbours: Hg has 4 S at 2.55 Å [HgS₄ tetrahedron]. Ga1 has 4 S at 2.29 Å [GaS₄ tetrahedron, angles 104 to 112°]. Ga2 has 4 S at 2.29 Å [GaS₄ tetrahedron, angles 105 to 119°]. S has 2 Ga at 2.29 Å (112° apart) and 1 Hg at 2.55 Å. The shortest Hg–Ga distance is 3.78 Å and Ga–Ga 3.78 Å.", "Formation energy: −0.634 eV per atom, from simple cubic Hg (space group Pm-3m; SCAN puts this form 1 meV per atom lower than α-Hg), α-Ga (space group Cmce) and orthorhombic S₈ (space group Fddd).", "Magnetism: no moments survive from a start with parallel spins.", "Band gap (SCAN): 1.98 eV, direct, at Γ."]}, "run_times": {"this_calculation": ["VASP, SCAN single point, 2 runs (7 atoms): 6.7 min (32 k-points, spin-polarised, light settings) and 7.7 min (128 k-points) on 4 vCPUs (AMD EPYC).", "The learned potential PET-OMat, finite-difference Hessian to precondition DFT's relaxation (7 atoms): 9 s on 4 vCPUs (Intel Xeon).", "VASP, SCAN relaxation (7 atoms, 32 k-points, 3 steps): 4.1 min on 16 vCPUs (AMD EPYC).", "VASP, SCAN single point with band energies (7 atoms, 4×4×4 k-mesh, bands at 98 k-points): 5.0 min on 16 vCPUs (AMD EPYC).", "Together these used 3.4 vCPU-hours."]}}